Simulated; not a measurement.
{"formula": "Ag2Zn3Ga", "space_group": "P-1", "property": "relaxed structure and formation energy", "method": {"name": "r²SCAN", "program": "dft", "known_error": "On alloys and other crystals with few anions or none in our tests, it missed measured formation enthalpies by 0.05 eV per atom and volumes by 1.5% on average. Its competing phases and elements may have used any of our builds. Put on one zero, their energies agreed within 0.13 meV per atom in nine of ten, but about one magnetic run in fifty ended in another state."}, "notes": ["A learned potential took the relaxation's first steps, and DFT finished it. No distortion of lower symmetry was looked for, except any that an order of spins or orbitals brings, so the crystal may be unstable against one.", "The hull is built from a list of measured and predicted phases of these elements, in the same method. Most of those were relaxed by a learned potential and then loosely by DFT, which in a few left the potential's cell as it was.", "In our tests the cohesive energies of 22 transition metals missed by 0.4 eV per atom on average, and a compound carries its elements' errors in proportion.", "The states at the Fermi level are averaged over about 0.1 eV.", "A label such as Ag1 counts that element's sites, in the structure's order.", "The formation energy is relative to fcc Ag, hcp Zn and α-Ga.", "Our list of phases has no other structure of this formula, so none was compared."], "structure": {"cell": {"a": 5.247, "b": 5.28, "c": 7.532, "alpha": 96.43, "beta": 95.41, "gamma": 114.67}, "sites": [["Ag", "2i", 0.0217, 0.2683, 0.0592], ["Ag", "2i", 0.1682, 0.9066, 0.6086], ["Zn", "2i", 0.3161, 0.0666, 0.2738], ["Zn", "2i", 0.3496, 0.5926, 0.3856], ["Zn", "2i", 0.4877, 0.2317, 0.9453], ["Ga", "2i", 0.185, 0.4301, 0.7223]], "relaxed_in": "r²SCAN", "before_relaxation": {"source": "a calculated one from the Alexandria database", "space_group": "P-1", "cell": {"a": 5.315, "b": 5.356, "c": 7.687, "alpha": 96.84, "beta": 95.61, "gamma": 115.02}, "sites": [["Ag", "2i", 0.0206, 0.2679, 0.0593], ["Ag", "2i", 0.165, 0.9032, 0.6081], ["Zn", "2i", 0.3159, 0.0693, 0.2752], ["Zn", "2i", 0.3524, 0.5942, 0.3857], ["Zn", "2i", 0.4879, 0.2321, 0.9417], ["Ga", "2i", 0.1846, 0.4307, 0.7224]]}}, "values": {"formation_energy_eV_per_atom": 0.001, "energy_above_hull_meV_per_atom": 43, "cohesive_energy_eV_per_atom": 2.16, "band_gap_eV": 0.0, "states_at_fermi_level_per_eV_per_atom": 0.21, "unenhanced_sommerfeld_coefficient_mJ_per_K2_per_mol_of_atoms": 0.49, "density_g_per_cm3": 8.6, "volume_Å3_per_atom": 15.51, "magnetic_order": "none", "dimensions_of_bonding": 3, "is_polar": false, "nearest_neighbours_Å": {"Zn–Ga": 2.69, "Ag–Zn": 2.71, "Zn–Zn": 2.71}, "neighbours": {"Ag1": "7 Zn at 2.72 to 2.86 Å, 2 Ga at 2.76 and 2.86 Å and 3 Ag (2 at 2.78 and 1 at 2.89 Å) [anticuboctahedron]", "Ag2": "7 Zn at 2.71 to 2.90 Å, 3 Ga (1 at 2.76, 1 at 2.78 and 1 at 2.86 Å) and 2 Ag at 2.83 and 2.89 Å [anticuboctahedron]", "Zn1": "5 Ag at 2.71 to 2.85 Å, 5 Zn at 2.71 to 2.89 Å and 2 Ga at 2.84 Å [anticuboctahedron]", "Zn2": "3 Ga (1 at 2.69, 1 at 2.79 and 1 at 2.86 Å), 4 Ag at 2.73 to 2.90 Å and 5 Zn at 2.74 to 2.89 Å [anticuboctahedron]", "Zn3": "5 Zn at 2.71 to 2.84 Å, 5 Ag at 2.74 to 2.86 Å and 2 Ga at 2.78 and 2.83 Å [anticuboctahedron]", "Ga": "7 Zn at 2.69 to 2.86 Å and 5 Ag (2 at 2.76, 1 at 2.78 and 2 at 2.86 Å) [anticuboctahedron]"}, "lowest_mixture_of_other_formulas": [{"formula": "Ag6Zn7", "space_group": "R-3m", "share_of_atoms": 0.433, "formation_energy_eV_per_atom": -0.052, "structure_is_from": "Alexandria"}, {"formula": "AgZn2", "space_group": "Fd-3m", "share_of_atoms": 0.4, "formation_energy_eV_per_atom": -0.048, "structure_is_by_analogy": true}, {"formula": "Ga", "share_of_atoms": 0.167}], "energy_above_that_mixture_meV_per_atom": 43}, "notes_on_the_results": {"notes": ["No lower state came from starting with parallel spins."]}, "run_times": {"relaxation_and_ground_state": ["The learned potential PET-MAD, first guess at the structure, which DFT may not use (12 atoms): 10 s on 4 vCPUs (AMD EPYC).", "r²SCAN single point (12 atoms, 60 k-points, spin-polarised): 25 s on 4 vCPUs (AMD EPYC).", "r²SCAN single point, 4 runs (12 atoms): from 9 s (168 k-points, light settings) to 21 s (540 k-points) on 16 vCPUs (AMD EPYC), summing to 54 s.", "r²SCAN relaxation, 2 runs (12 atoms, 5 steps): 20 s (245 k-points) and 49 s (540 k-points) on 16 vCPUs (AMD EPYC).", "r²SCAN single point with band energies (12 atoms, 280 k-points, bands at 658 k-points): 20 s on 16 vCPUs (AMD EPYC).", "Together these used 40 vCPU-minutes."]}}